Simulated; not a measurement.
{"formula": "FeS", "space_group": "P-62c", "property": "magnetocrystalline anisotropy and orbital moments", "method": {"name": "r²SCAN with spin–orbit coupling, by second variation with a local stand-in for r²SCAN's exchange–correlation kernel in the spins' response", "program": "dft", "known_error": "On insulators with first-row d³ or high-spin d⁵ ions in our tests, it missed the measured anisotropy by up to 0.35 meV per magnetic atom."}, "notes": ["Orbital moments are means over a site's atoms, within atomic spheres, in second variation, and positive where parallel to the atom's spin.", "The finest k-mesh has 600 points, with 197 empty bands and a smearing of 0.05 eV.", "The anisotropy is for 0 K, and includes the dipolar energy. We haven't tested the orbital moments against measurements.", "An element's sites are numbered as they come in the structure.", "The remaining notes are on the crystal's structure and ground state.", "A real form can lie above another if it is made at high pressure or temperature. DFT can also misrank two forms, as r²SCAN puts rutile above anatase, and hcp Co above bcc.", "r²SCAN's large moments can open a gap in a chalcogenide or pnictide of Fe, Co or Ni that is really a metal, as FeSe is, though a real gap may also be over twice as wide.", "r²SCAN can choose the wrong magnetic order, or give one to a crystal that really has none."], "caution": "Some of these results are doubtful; see the notes after them.", "structure": {"cell": {"a": 5.944, "c": 11.819}, "sites": [["Fe", "12i", 0.0733, 0.3978, 0.1219], ["S", "2a", 0, 0, 0], ["S", "4f", "1/3", "2/3", 0.5251], ["S", "6h", 0.3346, 0.3347, 0.25]], "relaxed_in": "r²SCAN", "starting_structure": "a measured one from the Crystallography Open Database"}, "values": {"anisotropy_constant_MJ_per_m3": -0.51, "anisotropy_energy_meV_per_magnetic_atom": -0.096, "easy_plane_at_right_angles_to": "c", "direction_is_clear_of_the_known_error": false, "orbital_moments_μB": {"spins along c": {"Fe": 0.046}, "spins along a": {"Fe": 0.04}}}, "measured": ["The measured direction of the moments is along c, at room temperature (quoted by Haines et al., arXiv:1901.04756, 2019).", "A measured direction is that of the real order, which may not be the calculated one, and can change with temperature.", "Measured on FeS (NiAs type, P63/mmc): magnetic anisotropy constant 0.01 MJ/m³."], "ground_state": {"method": "r²SCAN", "program": "dft", "energy_above_hull_meV_per_atom": 41, "magnetic_order": "antiferromagnetic"}, "notes_on_the_results": {"notes": ["In the calculated order, spins are parallel out to 2.72 Å, and opposed in all of the Fe–Fe pairs at 2.98 Å and in all at 3.03 Å. The real crystal's pattern can be another.", "Spin–orbit coupling is added to the collinear state by second variation. In r²SCAN the spin moments within atomic spheres are Fe ±3.18, S2 ±0.04 μB. Without spin–orbit coupling, and on a rough k-mesh, the gap is about 0.9 eV.", "The spins come out lying in the plane at right angles to c. Along c they cost 0.096 meV per magnetic atom more, so K = −0.51 MJ/m³. In our tests on insulators semilocal functionals have missed by as much as this K, so which direction is easiest is in some doubt.", "In meV per magnetic atom, the energy along a less that along c is made of +0.057 from spin–orbit coupling in second variation and −0.153 from the dipolar fields of every atom's moment, an anion's too (without a sample's shape). Half the change in each element's spin–orbit energy is Fe +0.084, S −0.027. That splits what two elements cause together equally between them, and would add up to the first part if second order were exact.", "The remaining notes are on the crystal's structure and ground state.", "The crystal lies 41 meV per atom above another structure of this formula, a measured one (COD 4124261) in space group P4/nmm."]}, "run_times": {"this_property": ["r²SCAN single point with force-theorem magnetic anisotropy, 2 runs (24 atoms, 75 k-points, spin-polarised): 1.9 min and 7.8 min (600-point k-mesh for the non-self-consistent bands) on 16 vCPUs.", "pymatgen, Ewald sums of magnetic dipoles: 1 s on 4 vCPUs (Intel Xeon).", "Together these used 2.6 vCPU-hours."]}}